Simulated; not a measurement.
{"formula": "Ca2IrGa12", "space_group": "P4/mmm", "property": "Mössbauer parameters", "of": {"nucleus": "193Ir"}, "method": {"name": "r²SCAN", "program": "dft", "known_error": "These runs use's own PAW data, which differ from the ground state's."}, "notes": ["Spin–orbit coupling is left out, which can move the gradients at and beside Ir. In our tests it moved some heavy elements' by next to nothing, and Bi's in Bi₂Se₃ by over half.", "The line was fitted to shifts from −2.26 to +0.26 mm/s, so one outside that range may be further off."], "values": {"sites": {"Ir": {"isomer_shift_mm_per_s": 0.29, "quadrupole_splitting_mm_per_s": -0.42, "Vzz_1e21_V_per_m2": -2.73, "asymmetry": 0, "Vzz_axis": "along c"}}}, "structure": {"cell": {"a": 4.218, "c": 16.186}, "sites": [["Ca", "2g", 0, 0, 0.2478], ["Ir", "1a", 0, 0, 0], ["Ga", "2h", 0.5, 0.5, 0.1847], ["Ga", "2h", 0.5, 0.5, 0.3355], ["Ga", "4i", 0, 0.5, 0.0872], ["Ga", "4i", 0, 0.5, 0.4238]], "relaxed_in": "r²SCAN", "starting_structure": "a calculated one from the Alexandria database"}, "ground_state": {"method": "r²SCAN", "program": "dft", "energy_above_hull_meV_per_atom": 17, "magnetic_order": "none"}, "notes_on_the_results": {"notes": ["The parameters are for atoms at rest. Velocities are for the γ ray of 73 keV. The splitting has the sign of eQVzz, for the ground level's tabulated quadrupole moment Q of +751 mb (Stone, IAEA, INDC(NDS)-0833, 2021).", "At Ir, a coarser mesh of k-points changes the quadrupole splitting by 0.05 mm/s.", "By Löwdin's projections in the DFT code, Ir's d orbitals hold 8.20 electrons, and dxy + dx²−y² − (dxz + dyz)/2 − dz² is +0.02, with z along the axis of Vzz. These counts move charge from anions to cations, so they compare only between sites with like neighbours, and to about 0.03 electron. A positive imbalance makes Vzz more positive, but uneven p orbitals, which aren't counted, often outweigh it.", "The isomer shift is against Ir metal, from the density at the nucleus by a straight line that is fitted to the measured shifts of 7 sites. So few sites make the known error itself unsure, and five of them are complex ions, which we calculated in salts of our own choice.", "The remaining notes are on the crystal's structure and ground state.", "The crystal's relaxation began in space group P4/nbm with 30 atoms in the primitive cell, and ended within 0.03 Å of the higher symmetry of space group P4/mmm."]}, "run_times": {"this_property": ["r²SCAN single point with electric field gradients (15 atoms, 676 k-points): 30 s on 4 vCPUs (Intel Xeon).", "r²SCAN single point with electric field gradients on a coarser k-mesh as a check (15 atoms, 288 k-points): 41 s on 4 vCPUs (Intel Xeon).", "r²SCAN single point (15 atoms, 288 k-points): 59 s on 4 vCPUs (Intel Xeon).", "Together these used 8.7 vCPU-minutes."]}}